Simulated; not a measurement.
{"title": "First ligand exchange, on amorphous SiO₂ with 4.1 OH per nm²: Si(NMe₂)₄ binds at O–H and loses NMe₂ as HNMe₂", "sort": "first ligand exchange", "process": "Steps of this sort occur in a precursor's half-cycle of atomic layer deposition. These molecules and this surface are one of many combinations that were calculated for comparison, and need not be a working process.", "equation": "O–H* + Si(NMe₂)₄ → O–Si(NMe₂)₃* + HNMe₂", "notation": "A star marks what is bound to the surface. NMe₂ is dimethylamido.", "surface": "amorphous SiO₂ with 4.1 OH per nm²", "molecules": ["Si(NMe₂)₄, tetrakis(dimethylamino)silane", "HNMe₂, dimethylamine"], "series": [{"series": "on several surfaces: Si(NMe₂)₄ binds at X–H and loses NMe₂ as HNMe₂", "what_changes": "the surface", "here": "amorphous SiO₂ with 4.1 OH per nm²"}, {"series": "on amorphous SiO₂ with 4.1 OH per nm²: M(NMe₂)₄ binds at O–H and loses NMe₂ as HNMe₂", "what_changes": "the central atom M", "here": "Si"}, {"series": "on amorphous SiO₂ with 4.1 OH per nm²: SiL₄ binds at O–H and loses L as HL", "what_changes": "the ligand L", "here": "NMe₂"}, {"series": "on amorphous SiO₂ with 4.1 OH per nm²: a precursor of Si binds at O–H and loses NMe₂ as HNMe₂", "what_changes": "the rest of the precursor", "here": "Si(NMe₂)₄"}, {"series": "on amorphous SiO₂ with 4.1 OH per nm²: Si(NMe₂)₄ loses one NMe₂ after another, the first as it arrives from the gas", "what_changes": "the number of ligands already lost", "here": 0}], "method": {"slab": "The slab was cut from a glass that the learned potential PET-MAD-S 1.6 quenched from the melt, and that r²SCAN+rVV10 relaxed to zero stress. Its lower part is held, and the cut bonds there are capped with H or OH. That potential chose which silanols to condense, and annealed the top, and r²SCAN+rVV10 then chose among several forms. This is one patch of 1.5 nm² of one glass, whose sites differ from each other and from other patches'. It has strained small rings, and hollows about 5 Å deep. For this record DFT relaxed all but the 34 held atoms of the slab's 101 (Si₂₉H₁₂O₆₀), in a periodic cell of 12.05 by 12.04 Å at 91° (1.45 nm²) that is 30 Å high. Any DFT that went into making the slab beforehand, as for its lattice constants, was done in our DFT code, another plane-wave PAW code.", "dft": "Plane-wave PAW DFT in VASP 6.6.1, with a cutoff of 500 eV, the Γ point alone, Gaussian smearing of 0.01 eV and a dipole correction. Each gas is one molecule in a box, at the same cutoff. The PAW datasets are VASP's C_GW_new, H_GW, N_GW_new, O_GW_new and Si, whose projectors are applied in real space on slabs. Structures were converged on r²SCAN+rVV10's own forces, to 0.03 eV/Å unless a doubt says otherwise, by our optimiser, in which a learned potential only chooses the next point. Each energy is then a single point from a fresh start, with its total moment held at a whole number. Where a closed shell on a slab had orbitals that polarise easily, or a narrow gap, a start with opposed moments was tried too, and a triplet if that won, if the gap was narrow or, in r²SCAN+rVV10, if one atom had filled and empty levels close together. A molecule with a small gap was tried at other total moments. Other methods began from r²SCAN+rVV10's moments, and on a slab kept an open shell's total. The lowest state is given, and that search can miss a lower one. The values in HSE06-D3(BJ), rev-vdW-DF2 and RPBE are such single points on r²SCAN+rVV10's structures, and not those methods' own minima or saddles. RPBE has no dispersion term, so can put a state that dispersion binds, as it does a large adsorbed molecule, far too high. Short launches in RPBE start each run, seed its spins, and print the charges of r²SCAN+rVV10's orbitals, which they then hold still. Their energies and forces, of which VASP can warn, aren't used.", "search": "Paths were searched with the potential PET-MAD (PET-MAD-S 1.6, learned from r²SCAN without spin), with D3(BJ) added. From 14 choices of reacting atoms it relaxed 224 poses with the bonds half made, tried to climb from 32 of them to saddles, and drove the bonds from 20 other starts, and found 34 paths, repeats included. The choices were of these sorts: at an OH bonded to one Si, with that group's own hydrogen; at an OH bonded to one Si, whose proton is passed on by an OH bonded to one Si. A second learned potential made 186 further searches for saddles and relaxed 200 poses of the adsorbed gas. 3 of the lowest paths were then tried in DFT. The record gives one that runs downhill from the gas if there is one, and otherwise the lowest, preferring those without side reactions. Each saddle has a negative curvature in DFT, and was followed down on both sides. A lower path, or another reaction altogether, may exist. Any barrier between the gas and the path's start wasn't searched for in DFT.", "clusters": "A value “on a cluster” is the slab's in HSE06-D3(BJ), plus the named method's less HSE06-D3(BJ)'s on C8H28N4OSi2, which is cut from each structure around the reacting atoms, with H on its 3 cut bonds. A gas is its own cluster. Those runs are PySCF's, all-electron and scalar-relativistic (X2C), with density fitting and no counterpoise correction. The functionals are in x2c-TZVPPall with added diffuse functions, and the VV10 and rVV10 terms are evaluated on densities that were converged without them. Whatever the cluster leaves out, such as most of a molecule's binding by dispersion, stays the hybrid's. As a test of the cut, the change from r²SCAN+rVV10 to HSE06-D3(BJ) in the reaction energy differs by 0.11 eV between cluster and slab, or 9% of that value. In six other cases, ωB97M-V's values on a cluster lay a mean 0.07 eV (6%) from its values on the whole slab in our DFT code, mostly binding more, and 0.19 eV (25%) for one adsorption.", "zero_point_terms": "They are harmonic, from the vibrations of 16 atoms at and around the reacting bonds, with all the others held. Each is for r²SCAN+rVV10's own states, and needn't suit a method whose value is between others. None is given for a value whose free molecule isn't wholly among those atoms. DFT's are from central differences of 0.03 Å, which soften the turning of an X–H, so that a free H₂'s or HF's reads up to about 200i cm⁻¹. "}, "known_errors": ["This sort of step missed our check against measurements. Against 4 measured apparent activation energies, of silanes with silica's OH and of water with Al–CH₃, with zero-point terms added, r²SCAN+rVV10 was off by 0.27 eV on average (31% of their mean size), and too low in 2. On the same structures the error was 0.26 eV (30%) in HSE06-D3(BJ), 0.28 eV (33%) in rev-vdW-DF2, 0.48 eV (56%) in RPBE. Of 5 differences over 0.3 eV between those cases, r²SCAN+rVV10 had the right sign in 3, and was off by 0.45 eV (55%) on average. One reference was measured in supercritical CO₂, and one is our slope through two measured rates. No barrier of a metal precursor, or on a nitride, was checked. As a rough test of energies, one molecule's ligand exchanges in r²SCAN+rVV10 released this share of a whole cycle's measured heat, which includes the film's condensation: 72% for Al₂O₃. These checks, and any counts of repeated searches, are from calculations in our DFT code, another code. On our DFT code's structures for 81 cases, VASP's barriers and energies differed from that code's by a mean 0.016 eV in r²SCAN+rVV10 (1.4% of their mean size), by 0.009 eV or less in HSE06-D3(BJ) and RPBE (under 1%), and by 0.031 eV in rev-vdW-DF2 (3%). In the 38 quickest of 64 cases that were repeated whole, r²SCAN+rVV10's values differed by a median 0.013 eV (1%). But three of those searches ended with another path or site, and had values up to fourfold, or 1.5 eV, apart.", "In 97 random steps of this kind, searched with one potential, a second search with twice the tries found a path more than 0.1 eV lower, or one with no barrier, in 16, where barriers averaged 0.9 eV. Three slower ones hadn't ended, and neither search can find a mechanism that wasn't among its routes.", "In our DFT code, a finer k-mesh moved barriers and reaction energies by under 0.01 eV on average (under 1%), and by 0.17 eV at most.", "Energies are electronic ones, extrapolated to no smearing, with no zero-point, thermal or entropy terms and no spin–orbit coupling. They hold for this slab and coverage, and the slab's size wasn't varied for this case."], "doubts": ["Some of these results are doubtful; see the notes after them."], "reacting_bonds": {"site_and_mechanism": "at an OH bonded to one Si, with that group's own hydrogen", "bonds_to_form": ["H99–N113", "Si102–O98"], "bonds_to_break": ["O98–H99"], "bonds_free_to_break_or_stay": ["Si102–N113"]}, "outcome": "One saddle was found on the path.", "values": [{"quantity": "barrier, for a later part of the step", "definition": "The energy of the saddle less that of the path's start.", "eV": {"r²SCAN+rVV10": 0.96, "HSE06-D3(BJ)": 1.05, "rev-vdW-DF2": 1.01, "RPBE": 1.32, "ωB97M-V on a cluster": 0.94}, "agreement": "The slab's 3 methods with dispersion span 0.09 eV, or 9% of r²SCAN+rVV10's value.", "zero_point_term_to_add_eV": {"r²SCAN+rVV10": 0.0}}, {"quantity": "saddle's energy from the gas, for a later part of the step", "definition": "The energy of the saddle less that of the reactants apart. It's negative where the saddle lies below the gas's level.", "eV": {"r²SCAN+rVV10": -0.44, "HSE06-D3(BJ)": -0.38, "rev-vdW-DF2": -0.39, "RPBE": 1.37, "ωB97M-V on a cluster": -0.5}, "agreement": "The slab's 3 methods with dispersion agree on the sign, and span 0.06 eV, or 14% of r²SCAN+rVV10's value. RPBE, without dispersion, has the opposite sign to r²SCAN+rVV10."}, {"quantity": "reverse barrier, for a part of the step", "definition": "The energy of the saddle less that of the path's end.", "eV": {"r²SCAN+rVV10": 1.09, "HSE06-D3(BJ)": 1.21, "rev-vdW-DF2": 1.01, "RPBE": 1.78, "ωB97M-V on a cluster": 1.09}, "agreement": "The slab's 3 methods with dispersion span 0.20 eV, or 18% of r²SCAN+rVV10's value.", "zero_point_term_to_add_eV": {"r²SCAN+rVV10": 0.06}}, {"quantity": "largest rise", "definition": "Each method's own largest rise from one state to a later one, between the reactants and the products, among the states that it calculated. In r²SCAN+rVV10 it's from the path's start to the saddle.", "eV": {"r²SCAN+rVV10": 0.96, "HSE06-D3(BJ)": 1.05, "rev-vdW-DF2": 1.01, "RPBE": 1.37, "ωB97M-V on a cluster": 0.94}, "agreement": "The slab's 3 methods with dispersion span 0.09 eV, or 9% of r²SCAN+rVV10's value.", "zero_point_term_to_add_eV": {"r²SCAN+rVV10": 0.0}}, {"quantity": "adsorption energy", "definition": "The energy of the adsorbed complex less that of the reactants apart. It's negative where the gas binds, before it reacts. Only places near the reacting sites were searched.", "eV": {"r²SCAN+rVV10": -1.15, "HSE06-D3(BJ)": -1.22, "rev-vdW-DF2": -1.1, "RPBE": 0.4, "ωB97M-V on a cluster": -1.22}, "agreement": "The slab's 3 methods with dispersion agree on the sign, and span 0.12 eV, or 10% of r²SCAN+rVV10's value. RPBE, without dispersion, has the opposite sign to r²SCAN+rVV10."}, {"quantity": "reaction energy", "definition": "The energy of the products apart less that of the reactants apart. It's negative where the step releases energy. The surface after was relaxed from this path's end, and may not be in its lowest form.", "eV": {"r²SCAN+rVV10": -1.22, "HSE06-D3(BJ)": -1.31, "rev-vdW-DF2": -1.15, "RPBE": -0.59, "ωB97M-V on a cluster": -1.31}, "agreement": "The slab's 3 methods with dispersion agree on the sign, and span 0.16 eV, or 13% of r²SCAN+rVV10's value. RPBE, without dispersion, has the same sign as r²SCAN+rVV10."}, {"quantity": "reaction energy to the lowest product found", "definition": "The same equation's energy, to the lowest product of a separate search over sites and conformers, which a learned potential proposed and DFT relaxed. No path to that product was calculated. This case's series take this value. Its route or site, before it relaxed: at an OH bonded to one Si, with that group's own hydrogen. In it O92 is bonded to Si71 and Si102; Si102 is bonded to O92, N131, N113 and N122.", "eV": {"r²SCAN+rVV10": -1.61, "HSE06-D3(BJ)": -1.62, "rev-vdW-DF2": -1.5, "RPBE": -0.78}, "agreement": "The slab's 3 methods with dispersion agree on the sign, and span 0.12 eV, or 7% of r²SCAN+rVV10's value. RPBE, without dispersion, has the same sign as r²SCAN+rVV10."}, {"quantity": "reaction energy before anything leaves", "definition": "The energy of the path's end less that of the reactants apart.", "eV": {"r²SCAN+rVV10": -1.53, "HSE06-D3(BJ)": -1.59, "rev-vdW-DF2": -1.4, "RPBE": -0.42, "ωB97M-V on a cluster": -1.59}, "agreement": "The slab's 3 methods with dispersion agree on the sign, and span 0.19 eV, or 12% of r²SCAN+rVV10's value. RPBE, without dispersion, has the same sign as r²SCAN+rVV10."}, {"quantity": "desorption energy of what leaves", "definition": "The energy of the products apart less that of the path's end. It includes the surface's relaxation afterwards, and no barrier to it was searched for.", "eV": {"r²SCAN+rVV10": 0.31, "HSE06-D3(BJ)": 0.28, "rev-vdW-DF2": 0.25, "RPBE": -0.18, "ωB97M-V on a cluster": 0.28}, "agreement": "The slab's 3 methods with dispersion agree on the sign, and span 0.06 eV, or 19% of r²SCAN+rVV10's value. RPBE, without dispersion, has the opposite sign to r²SCAN+rVV10.", "zero_point_term_to_add_eV": {"r²SCAN+rVV10": -0.03}}], "notes": ["Where two minima follow each other on the path, the saddle between them wasn't located. They can differ in conformation or in bonding.", "No rate is given, since the barrier or the vibrations that were calculated don't support one.", "HSE06-D3(BJ)'s exact exchange is on VASP's coarser grid (PRECFOCK = Fast). "], "states": {"about": "All of these are r²SCAN+rVV10's, unless a key names another method. An atom's number is its place in the cell, and a bonded neighbour is any atom within about 1.3 times the sum of the covalent radii, which at a saddle can be a mere contact. Energies count from the surface before the step, with any arriving gas far away. An imaginary wavenumber is from DFT's curvature along a direction that the optimiser's model gave, so its size is roughly a lower limit. Stiff vibrations are the harmonic ones above 1300 cm⁻¹, of the atoms around the reacting bonds alone. A slab's gap and edges are those of the whole thin slab at its k-points, surface states and underside included, so they aren't the material's own. Where a molecule has no bound empty level, its LUMO is a state of its box. The dipole is the whole cell's, and is positive where its positive end is on top. Bader's charges are from VASP's smooth valence density, in basins that critic2 found, and in tests lay up to 0.23 e from those of our DFT code (about 6% of Si's, and 10% of H's). Bader's charges are left out where their basins were doubtful, and on a slab with covalent bonds between like atoms, where their signs can mislead. Hirshfeld's are on another scale, and are usually several times smaller. ", "in_order": [{"state": "the surface before the step", "is": "a minimum", "lengths_Å": {"O98–H99": 0.98}, "stiff_vibrations_per_cm": [3448], "bonded_neighbours_Å": {"O98": "H99 0.98, Si74 1.59", "H99": "O98 0.98"}, "bader_charges_e": {"O98": -1.52, "H99": 0.73}, "hirshfeld_charges_e": {"O98": -0.31, "H99": 0.12}, "gap_eV": {"r²SCAN+rVV10": 6.21, "HSE06-D3(BJ)": 7.32}, "band_edges_from_the_vacuum_eV": {"r²SCAN+rVV10": {"highest_filled": -8.14, "lowest_empty": -1.94}, "HSE06-D3(BJ)": {"highest_filled": -9.1, "lowest_empty": -1.78}}, "dipole_e_Å": -0.5}, {"state": "the arriving gas", "is": "a molecule of SiC₈H₂₄N₄", "lengths_Å": {"Si102–N113": 1.72}, "bonded_neighbours_Å": {"Si102": "N104 1.72, N113 1.72, N122 1.72, N131 1.72", "N113": "C112 1.45, C114 1.45, Si102 1.72"}, "hirshfeld_charges_e": {"Si102": 0.45, "N113": -0.18}, "homo_lumo_gap_eV": {"r²SCAN+rVV10": 4.47, "HSE06-D3(BJ)": 4.87}}, {"state": "the adsorbed complex", "is": "a minimum off the path, the lowest that was found with the gas whole, which may lie at another site", "energy_eV": -1.15, "lengths_Å": {"Si102–N113": 1.72, "N122–H101": 1.59, "C123–H101": 2.27}, "bonded_neighbours_Å": {"H101": "O100 1.04", "Si102": "N104 1.70, N131 1.71, N113 1.72, N122 1.79", "N113": "C114 1.46, C112 1.46, Si102 1.72", "N122": "C123 1.47, C121 1.47, Si102 1.79", "C123": "H127 1.09, H129 1.10, H128 1.10, N122 1.47"}, "bader_charges_e": {"H101": 0.66, "Si102": 3.08, "N113": -1.55, "N122": -1.49, "C123": 0.35, "sum over the atoms from the gas": 0.12}, "hirshfeld_charges_e": {"H101": 0.1, "Si102": 0.47, "N113": -0.18, "N122": -0.14, "C123": -0.06}, "gap_eV": {"r²SCAN+rVV10": 3.4, "HSE06-D3(BJ)": 4.27}, "dipole_e_Å": -0.08}, {"state": "the path's start", "is": "a minimum", "energy_eV": -1.4, "lengths_Å": {"H99–N113": 1.07, "Si102–O98": 3.59, "O98–H99": 1.63, "Si102–N113": 1.89}, "bonded_neighbours_Å": {"O98": "Si74 1.57", "H99": "N113 1.07", "Si102": "N122 1.69, N131 1.69, N104 1.70, N113 1.89", "N113": "H99 1.07, C112 1.49, C114 1.49, Si102 1.89"}, "bader_charges_e": {"O98": -1.51, "H99": 0.55, "Si102": 3.07, "N113": -1.45, "sum over the atoms from the gas": 0.33}, "hirshfeld_charges_e": {"O98": -0.35, "H99": 0.09, "Si102": 0.49, "N113": -0.06}, "gap_eV": {"r²SCAN+rVV10": 4.07, "HSE06-D3(BJ)": 4.98}, "dipole_e_Å": 0.03}, {"state": "the saddle", "is": "a saddle", "energy_eV": -0.44, "lengths_Å": {"H99–N113": 1.02, "Si102–O98": 1.81, "O98–H99": 2.16, "Si102–N113": 2.33}, "angles_deg": {"O98–H99–N113": 102, "Si102–N113–H99": 93, "H99–O98–Si102": 81, "N113–Si102–O98": 76}, "bonded_neighbours_Å": {"O98": "Si74 1.60, Si102 1.81", "H99": "N113 1.02", "Si102": "N131 1.73, N104 1.75, N122 1.76, N113 2.33, O98 1.81", "N113": "H99 1.02, C114 1.47, C112 1.48, Si102 2.33"}, "bader_charges_e": {"O98": -1.6, "H99": 0.44, "Si102": 3.06, "N113": -1.2}, "hirshfeld_charges_e": {"O98": -0.27, "H99": 0.1, "Si102": 0.48, "N113": -0.08}, "gap_eV": {"r²SCAN+rVV10": 2.89, "HSE06-D3(BJ)": 3.78}, "dipole_e_Å": -0.52}, {"state": "intermediate 1", "is": "a minimum", "energy_eV": -1.5, "lengths_Å": {"H99–N113": 1.01, "Si102–O98": 1.69, "O98–H99": 2.97, "Si102–N113": 4.09}, "bonded_neighbours_Å": {"O98": "Si74 1.61, Si102 1.69", "H99": "N113 1.01", "Si102": "O98 1.69, N122 1.70, N131 1.70, N104 1.70", "N113": "H99 1.01, C112 1.45, C114 1.46"}, "bader_charges_e": {"O98": -1.62, "H99": 0.4, "Si102": 3.13, "N113": -1.16}, "hirshfeld_charges_e": {"O98": -0.27, "H99": 0.08, "Si102": 0.49, "N113": -0.15}, "gap_eV": {"r²SCAN+rVV10": 3.4, "HSE06-D3(BJ)": 4.34}, "dipole_e_Å": -0.25}, {"state": "the path's end", "is": "a minimum", "energy_eV": -1.53, "lengths_Å": {"H99–N113": 1.02, "Si102–O98": 1.69, "O98–H99": 4.32, "Si102–N113": 4.79}, "bonded_neighbours_Å": {"O98": "Si74 1.61, Si102 1.69", "H99": "N113 1.02", "Si102": "O98 1.69, N104 1.70, N131 1.70, N122 1.70", "N113": "H99 1.02, C112 1.45, C114 1.45"}, "bader_charges_e": {"O98": -1.62, "H99": 0.42, "Si102": 3.12, "N113": -1.15}, "hirshfeld_charges_e": {"O98": -0.26, "H99": 0.09, "Si102": 0.48, "N113": -0.16}, "gap_eV": {"r²SCAN+rVV10": 3.39, "HSE06-D3(BJ)": 4.33}, "dipole_e_Å": -0.32}, {"state": "the surface after the step", "is": "a minimum", "lengths_Å": {"Si102–O98": 1.69}, "bonded_neighbours_Å": {"O98": "Si74 1.61, Si102 1.69", "Si102": "O98 1.69, N104 1.70, N131 1.70, N122 1.70"}, "bader_charges_e": {"O98": -1.62, "Si102": 3.12}, "hirshfeld_charges_e": {"O98": -0.27, "Si102": 0.48}, "gap_eV": {"r²SCAN+rVV10": 3.57, "HSE06-D3(BJ)": 4.48}, "band_edges_from_the_vacuum_eV": {"r²SCAN+rVV10": {"highest_filled": -5.23, "lowest_empty": -1.65}, "HSE06-D3(BJ)": {"highest_filled": -5.93, "lowest_empty": -1.45}}, "dipole_e_Å": -0.28}, {"state": "the leaving gas", "is": "a molecule of C₂H₇N", "lengths_Å": {"H99–N113": 1.01}, "bonded_neighbours_Å": {"H99": "N113 1.01", "N113": "H99 1.01, C114 1.45, C112 1.45"}, "bader_charges_e": {"H99": 0.39, "N113": -1.14}, "hirshfeld_charges_e": {"H99": 0.1, "N113": -0.17}, "homo_lumo_gap_eV": {"r²SCAN+rVV10": 5.13, "HSE06-D3(BJ)": 5.61}}]}, "structures": {"about": "Positions in Å of the reacting groups and the atoms that hold them, with the vacuum along +z. The slab is periodic in its plane, so two bonded atoms may be printed a cell apart. The minima and saddles are r²SCAN+rVV10's.", "the path's start": "Si74 7.38 1.94 14.88; O98 7.20 2.98 16.06; H99 5.64 3.42 16.00; Si102 4.17 3.83 17.78; C103 2.36 1.92 18.65; N104 3.65 2.25 18.10; C105 4.46 1.07 17.80; H106 1.76 1.32 17.95; H107 1.80 2.83 18.89; H108 2.46 1.34 19.58; H109 4.67 0.50 18.71; H110 5.42 1.36 17.36; H111 3.95 0.40 17.10; C112 3.86 2.89 15.06; N113 4.63 3.79 15.96; C114 4.75 5.13 15.32; H115 2.87 3.32 14.86; H116 4.39 2.81 14.11; H117 3.76 1.91 15.50; H118 3.76 5.58 15.21; H119 5.38 5.78 15.92; H120 5.21 5.01 14.33; C121 2.94 5.98 19.05; N122 2.98 5.01 17.96; C123 1.79 5.07 17.13; H124 2.04 5.83 19.66; H125 2.91 7.00 18.66; H126 3.81 5.87 19.69; H127 1.78 4.26 16.39; H128 1.71 6.02 16.60; H129 0.88 4.95 17.73; C130 6.40 3.32 19.34; N131 5.57 4.27 18.63; C132 6.24 5.55 18.43; H133 6.76 3.76 20.28; H134 7.27 3.02 18.74; H135 5.83 2.42 19.59; H136 5.57 6.28 17.98; H137 6.56 5.95 19.41; H138 7.13 5.45 17.80", "the saddle": "Si74 7.36 1.89 14.87; O98 7.09 2.89 16.09; H99 5.87 4.32 15.02; Si102 5.78 3.10 17.31; C103 5.08 0.56 18.36; N104 6.09 1.50 17.94; C105 7.39 0.87 18.04; H106 5.18 -0.38 17.80; H107 4.08 0.94 18.19; H108 5.17 0.30 19.43; H109 7.56 0.50 19.06; H110 8.20 1.57 17.81; H111 7.49 0.01 17.36; C112 4.25 3.38 14.29; N113 4.95 4.11 15.38; C114 4.28 5.41 15.60; H115 3.18 3.45 14.45; H116 4.48 3.83 13.32; H117 4.54 2.33 14.28; H118 3.32 5.25 16.10; H119 4.92 6.04 16.23; H120 4.11 5.93 14.65; C121 3.96 3.34 19.34; N122 4.13 3.30 17.89; C123 2.89 2.93 17.25; H124 3.53 2.40 19.73; H125 3.27 4.15 19.62; H126 4.91 3.51 19.84; H127 3.03 2.63 16.22; H128 2.15 3.75 17.27; H129 2.41 2.07 17.76; C130 7.96 4.43 18.44; N131 6.56 4.46 18.04; C132 5.90 5.61 18.62; H133 8.06 4.29 19.53; H134 8.46 5.37 18.18; H135 8.50 3.62 17.95; H136 4.84 5.61 18.40; H137 6.02 5.64 19.72; H138 6.34 6.54 18.23", "the path's end": "Si74 7.38 1.84 14.86; O98 7.21 2.80 16.14; H99 5.57 6.57 17.47; Si102 6.33 2.72 17.58; C103 4.85 0.42 18.05; N104 6.13 1.09 18.00; C105 7.26 0.20 18.16; H106 4.79 -0.39 17.30; H107 4.04 1.12 17.86; H108 4.68 -0.04 19.04; H109 7.23 -0.33 19.12; H110 8.20 0.75 18.11; H111 7.29 -0.57 17.37; C112 4.04 7.75 16.89; N113 5.03 7.33 17.87; C114 5.94 8.42 18.20; H115 3.44 8.56 17.30; H116 4.48 8.11 15.95; H117 3.37 6.92 16.66; H118 5.39 9.19 18.75; H119 6.74 8.05 18.84; H120 6.40 8.90 17.32; C121 4.05 4.01 18.34; N122 4.89 3.56 17.24; C123 4.18 3.53 15.97; H124 3.19 3.33 18.50; H125 3.66 5.01 18.15; H126 4.63 4.05 19.26; H127 4.85 3.26 15.15; H128 3.77 4.53 15.74; H129 3.34 2.82 15.97; C130 7.47 3.01 20.10; N131 7.24 3.52 18.77; C132 7.62 4.91 18.63; H133 6.97 3.63 20.86; H134 8.54 2.99 20.35; H135 7.09 1.99 20.20; H136 7.39 5.29 17.63; H137 7.08 5.54 19.35; H138 8.70 5.05 18.79"}, "notes_on_the_results": {"doubts": ["At the path's start O98–H99 parted already. No saddle was located for that, and one may lie higher.", "One of the potential's lowest adsorbed complexes reacted as DFT relaxed it, by this step or another, so there may be a way with no barrier, or a deeper well before the saddle.", "The barrier counts from the path's start, in which a bond has already changed, and which lies 0.25 eV below the whole adsorbed gas."]}, "run_times": ["search for the step's paths with the learned potential PET-MAD and D3(BJ) (138 atoms): 8,542 s on 16 vCPUs (AMD EPYC).", "first guesses at the step's saddles with the learned potential PET-MAD and D3(BJ) (138 atoms): 804 s on 16 vCPUs (AMD EPYC).", "searches for saddles and their ends with a learned potential, and not DFT, 3 runs (138 atoms): 25 to 393 s each on one shared H100.", "relaxations with a learned potential, and not DFT, 2 runs (128 to 138 atoms): 45 to 64 s each on one shared H100.", "checks of the proposed structures with the learned potential PET-MAD and D3(BJ), 2 runs (138 atoms): 120 to 524 s each on 8 vCPUs (AMD EPYC).", "search for the lowest product with the learned potential PET-MAD and D3(BJ) (138 atoms): 1,136 s on 16 vCPUs (AMD EPYC).", "single points of a molecule or a capped cluster in HSE06-D3(BJ), ωB97M-V, r²SCAN+rVV10, in a triple-zeta basis, in PySCF, 2 runs (6 to 10 atoms): 23 to 35 s each on 8 vCPUs (AMD EPYC).", "single points of a molecule or a capped cluster in HSE06-D3(BJ), ωB97M-V, r²SCAN+rVV10, in a triple-zeta basis, in PySCF, 7 runs (33 to 43 atoms): 257 to 616 s each on 16 vCPUs (AMD EPYC, Intel Xeon)."]}